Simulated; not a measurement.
{"formula": "La8IrAg2", "space_group": "C2/m", "property": "relaxed structure and formation energy", "method": {"name": "r²SCAN", "program": "dft", "known_error": "On alloys and other crystals with few anions or none in our tests, it missed measured formation enthalpies by 0.05 eV per atom and volumes by 1.5% on average. Its competing phases and elements may have used any of our builds. Put on one zero, their energies agreed within 0.13 meV per atom in nine of ten, but about one magnetic run in fifty ended in another state."}, "notes": ["A learned potential took the relaxation's first steps, and DFT finished it. No distortion of lower symmetry was looked for, except any that an order of spins or orbitals brings, so the crystal may be unstable against one.", "The values with spin–orbit coupling rest on a further run, with no atom moved. All the others leave it out.", "The hull is built from a list of measured and predicted phases of these elements, in the same method. Most of those were relaxed by a learned potential and then loosely by DFT, which in a few left the potential's cell as it was.", "In our tests the cohesive energies of 22 transition metals missed by 0.4 eV per atom on average, and a compound carries its elements' errors in proportion.", "The states at the Fermi level are averaged over about 0.1 eV.", "A label such as La1 counts that element's sites, in the structure's order.", "The formation energy is relative to double hcp La, fcc Ir and fcc Ag.", "Our list of phases has no other structure of this formula, so none was compared."], "structure": {"cell": {"a": 19.031, "b": 5.449, "c": 7.017, "beta": 110.53}, "sites": [["La", "4i", 0.0885, 0, 0.443], ["La", "4i", 0.1634, 0, 0.0092], ["La", "4i", 0.2944, 0, 0.6689], ["La", "4i", 0.4794, 0, 0.1952], ["Ir", "2a", 0, 0, 0], ["Ag", "4i", 0.332, 0, 0.2711]], "relaxed_in": "r²SCAN", "before_relaxation": {"source": "a calculated one from the Alexandria database", "space_group": "C2/m", "cell": {"a": 19.041, "b": 5.456, "c": 7.02, "beta": 110.74}, "sites": [["La", "4i", 0.0892, 0, 0.4453], ["La", "4i", 0.1624, 0, 0.0085], ["La", "4i", 0.2947, 0, 0.6734], ["La", "4i", 0.4799, 0, 0.1967], ["Ir", "2a", 0, 0, 0], ["Ag", "4i", 0.3318, 0, 0.2731]]}}, "values": {"formation_energy_eV_per_atom": -0.255, "energy_above_hull_meV_per_atom": 49, "cohesive_energy_eV_per_atom": 4.28, "band_gap_eV": 0.0, "states_at_fermi_level_per_eV_per_atom": 0.96, "unenhanced_sommerfeld_coefficient_mJ_per_K2_per_mol_of_atoms": 2.26, "density_g_per_cm3": 7.4, "volume_Å3_per_atom": 30.97, "magnetic_order": "none", "formation_energy_with_spin_orbit_eV_per_atom": -0.251, "band_gap_with_spin_orbit_eV": 0.0, "states_at_fermi_level_with_spin_orbit_per_eV_per_atom": 0.96, "dimensions_of_bonding": 3, "is_polar": false, "nearest_neighbours_Å": {"La–Ir": 2.97, "La–Ag": 3.03}, "neighbours": {"La1": "1 Ir at 2.97 Å, 2 Ag at 3.41 Å and 8 La at 3.50 to 3.79 Å", "La2": "3 Ag (1 at 3.09 and 2 at 3.38 Å), 1 Ir at 3.09 Å and 7 La at 3.45 to 4.01 Å", "La3": "4 Ag (1 at 3.11, 2 at 3.75 and 1 at 4.03 Å) and 10 La at 3.45 to 4.11 Å", "La4": "1 Ag at 3.03 Å, 5 La (1 at 3.10, 2 at 3.50 and 2 at 3.76 Å) and 2 Ir at 3.14 Å", "Ir": "8 La (2 at 2.97, 2 at 3.09 and 4 at 3.14 Å) [cube]", "Ag": "9 La at 3.03 to 3.75 Å"}, "lowest_mixture_of_other_formulas": [{"formula": "La5IrAg2", "space_group": "Pnma", "share_of_atoms": 0.727, "formation_energy_eV_per_atom": -0.418, "structure_is_by_analogy": true}, {"formula": "La", "share_of_atoms": 0.273}], "energy_above_that_mixture_meV_per_atom": 49}, "notes_on_the_results": {"notes": ["No lower state came from starting with parallel or opposed spins."]}, "run_times": {"relaxation_and_ground_state": ["The learned potential PET-MAD, first guess at the structure, which DFT may not use (11 atoms): 12 s on 4 vCPUs (AMD EPYC).", "r²SCAN single point, 2 runs (11 atoms): 37 s (120 k-points, light settings) and 58 s (36 k-points, spin-polarised) on 4 vCPUs (Intel Xeon).", "r²SCAN single point, 12 runs (11 atoms): from 14 s to 57 s (both of those: 120 k-points, spin-polarised, light settings) on 16 vCPUs, summing to 6.1 min.", "r²SCAN relaxation (11 atoms, 144 k-points, 9 steps): 76 s on 16 vCPUs (Intel Xeon).", "r²SCAN single point with band energies (11 atoms, 144 k-points, bands at 204 k-points): 45 s on 16 vCPUs (Intel Xeon).", "r²SCAN single point with density of states (11 atoms, 64 k-points, 512-point k-mesh for the density of states): 32 s on 16 vCPUs (Intel Xeon).", "r²SCAN+SOC single point with density of states (11 atoms, 64 k-points, 512-point k-mesh for the density of states): 2.6 min on 16 vCPUs (Intel Xeon).", "Together these used 3.1 vCPU-hours."]}}